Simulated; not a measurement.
{"formula": "NbVCP", "space_group": "P-6m2", "property": "relaxed structure and formation energy", "method": {"name": "r²SCAN", "program": "dft", "known_error": "On compounds other than oxides and halides in our tests, it missed measured formation enthalpies by 0.06 eV per atom and volumes by 1.6% on average. Its competing phases and elements may have used any of our builds. Put on one zero, their energies agreed within 0.13 meV per atom in nine of ten, but about one magnetic run in fifty ended in another state."}, "notes": ["A learned potential took the relaxation's first steps, and DFT finished it. No distortion of lower symmetry was looked for, except any that an order of spins or orbitals brings, so the crystal may be unstable against one.", "The hull is built from a list of measured and predicted phases of these elements, in the same method. Most of those were relaxed by a learned potential and then loosely by DFT, which in a few left the potential's cell as it was.", "In our tests the cohesive energies of 22 transition metals missed by 0.4 eV per atom on average, and a compound carries its elements' errors in proportion.", "The states at the Fermi level are averaged over about 0.1 eV.", "A label such as P1 counts that element's sites, in the structure's order.", "Our list of phases has no other structure of this formula, so none was compared."], "structure": {"cell": {"a": 3.196, "c": 11.17}, "sites": [["Nb", "2g", 0, 0, 0.3419], ["V", "2h", "1/3", "2/3", 0.1437], ["C", "2i", "2/3", "1/3", 0.233], ["P", "1a", 0, 0, 0], ["P", "1d", "1/3", "2/3", 0.5]], "relaxed_in": "r²SCAN", "before_relaxation": {"source": "a calculated one from the Open Quantum Materials Database", "space_group": "P-6m2", "cell": {"a": 3.199, "c": 11.244}, "sites": [["Nb", "2g", 0, 0, 0.3416], ["V", "2h", "1/3", "2/3", 0.1433], ["C", "2i", "2/3", "1/3", 0.2319], ["P", "1a", 0, 0, 0], ["P", "1d", "1/3", "2/3", 0.5]]}}, "values": {"formation_energy_eV_per_atom": -0.806, "energy_above_hull_meV_per_atom": 51, "cohesive_energy_eV_per_atom": 6.33, "band_gap_eV": 0.0, "states_at_fermi_level_per_eV_per_atom": 0.37, "unenhanced_sommerfeld_coefficient_mJ_per_K2_per_mol_of_atoms": 0.87, "density_g_per_cm3": 6.28, "volume_Å3_per_atom": 12.35, "magnetic_order": "none", "dimensions_of_bonding": 3, "is_polar": false, "nearest_neighbours_Å": {"V–C": 2.1, "Nb–C": 2.21, "V–P": 2.45, "Nb–P": 2.55}, "neighbours": {"Nb": "3 C at 2.21 Å, 3 P at 2.55 Å, 3 V at 2.88 Å and 7 Nb (6 at 3.20 and 1 at 3.53 Å) [NbC₃P₃ octahedron, angles 77 to 95°]", "V": "3 C at 2.10 Å, 3 P at 2.45 Å, 3 Nb at 2.88 Å and 7 V (6 at 3.20 and 1 at 3.21 Å) [VC₃P₃ octahedron, angles 82 to 99°]", "C": "3 V at 2.10 Å and 3 Nb at 2.21 Å", "P1": "6 V at 2.45 Å", "P2": "6 Nb at 2.55 Å"}, "lowest_mixture_of_other_formulas": [{"formula": "NbP", "space_group": "I4_1md", "share_of_atoms": 0.5, "formation_energy_eV_per_atom": -1.107, "structure_is_from": "the Materials Project"}, {"formula": "V6C5", "space_group": "P3_112", "share_of_atoms": 0.458, "formation_energy_eV_per_atom": -0.662, "structure_is_from": "the Materials Project"}, {"formula": "C", "share_of_atoms": 0.042}], "energy_above_that_mixture_meV_per_atom": 51}, "notes_on_the_results": {"notes": ["Through its 3 C and 3 P, Nb shares a face with 1 Nb, edges with 6 Nb and 3 V, and corners with 6 Nb (Nb–P–Nb 138°) and 3 V. Through its 3 C and 3 P, V shares a face with 1 V, edges with 3 Nb and 6 V, and corners with 3 Nb and 6 V (V–P–V 136°).", "The formation energy is relative to bcc Nb, bcc V, graphite and black P (measured enthalpies usually start from red P or else from white P, which lies higher).", "No lower state came from starting with parallel or opposed spins."]}, "run_times": {"relaxation_and_ground_state": ["The learned potential PET-OMat, first guess at the structure, which DFT may not use (8 atoms): 9 s on 4 vCPUs (Intel Xeon).", "r²SCAN single point, 9 runs: from 10 s (8 atoms, 98 k-points, spin-polarised) to 39 s (16 atoms, 242 k-points, spin-polarised, light settings) on 4 vCPUs (Intel Xeon), summing to 3.0 min.", "r²SCAN single point, 2 runs (16 atoms, 288 k-points, spin-polarised, light settings): 24 to 30 s each on 16 vCPUs (Intel Xeon).", "r²SCAN relaxation (8 atoms, 576 k-points, 5 steps): 24 s on 4 vCPUs (Intel Xeon).", "r²SCAN single point with band energies (8 atoms, 576 k-points, bands at 204 k-points): 30 s on 4 vCPUs (Intel Xeon).", "Together these used 31 vCPU-minutes."]}}